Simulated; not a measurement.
{"formula": "LiTb2CuO2Se2", "space_group": "P-4m2", "property": "Bader charges", "method": {"name": "r²SCAN, with Bader's analysis of the density", "program": "our DFT code", "known_error": "In our tests on ten compounds of lanthanides with 4f in the core, our DFT code's charge on the lanthanide was 0.03 to 0.08 e higher than VASP's, and no other element's differed by more."}, "notes": ["A Bader charge is not an oxidation state: in a salt it's usually smaller, and in an alloy it also counts how the atoms share the space.", "Our own script averages the atoms' charges, and gives any maximum of the density on a bond between two like atoms of a non-metal or metalloid to those atoms.", "The remaining notes are on the crystal's structure and ground state.", "Tb is calculated as trivalent, with its 4f electrons held in the core, so their moment and levels are left out. Its PAW file is pslibrary's, regenerated with an added f projector that was set by agreement with VASP.", "Tb's filled 4f level can really lie above the anions' bands, and narrow the gap greatly.", "r²SCAN puts Cu's and Ag's filled d levels too high, so such a compound's gap is typically 0.6 to 1.1 eV too narrow, and can close."], "values": {"mean_charges_e": {"Li": 0.87, "Tb": 2.11, "Cu": 0.25, "O": -1.39, "Se": -1.28}, "mean_basin_volumes_Å3": {"Li": 3.2, "Tb": 15.1, "Cu": 15.3, "O": 12.3, "Se": 29.8}}, "structure": {"cell": {"a": 3.9, "c": 8.727}, "sites": [["Li", "1a", 0, 0, 0], ["Tb", "2g", 0, 0.5, 0.3717], ["Cu", "1b", 0.5, 0.5, 0], ["O", "1c", 0.5, 0.5, 0.5], ["O", "1d", 0, 0, 0.5], ["Se", "2g", 0, 0.5, 0.8226]], "relaxed_in": "r²SCAN", "starting_structure": "a calculated one from the Open Quantum Materials Database"}, "ground_state": {"method": "r²SCAN", "program": "our DFT code", "energy_above_hull_meV_per_atom": 4, "magnetic_order_without_4f_moments": "none"}, "run_times": {"this_property": ["Our DFT code, r²SCAN single point with Bader charges (8 atoms, 294 k-points): 25 s on 4 vCPUs (Intel Xeon)."]}}